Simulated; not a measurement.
{"formula": "Sr2MgO2Cl2", "space_group": "I4/mmm", "property": "relaxed structure and formation energy", "method": {"name": "r²SCAN", "program": "dft", "known_error": "On oxides and halides in our tests, it missed measured formation enthalpies by 0.07 eV per atom and volumes by 1% on average. Its competing phases and elements may have used any of our builds. Put on one zero, their energies agreed within 0.13 meV per atom in nine of ten, but about one magnetic run in fifty ended in another state."}, "notes": ["A learned potential took the relaxation's first steps, and DFT finished it. No distortion of lower symmetry was looked for, except any that an order of spins or orbitals brings, so the crystal may be unstable against one.", "The hull is built from a list of measured and predicted phases of these elements, in the same method. Most of those were relaxed by a learned potential and then loosely by DFT, which in a few left the potential's cell as it was.", "The formation energy is relative to fcc Sr (ferromagnetic in r²SCAN, unlike the real metal; the moments lower that metal by about 8 meV per Sr atom), hcp Mg, O₂ molecules and Cl₂ molecules.", "Our list of phases has no other structure of this formula, so none was compared.", "The gap in r²SCAN is typically 20 to 30% too narrow, by our tests."], "values": {"formation_energy_eV_per_atom": -2.918, "energy_above_hull_meV_per_atom": 32, "cohesive_energy_eV_per_atom": 4.86, "band_gap_eV": 4.34, "gap_is_direct": false, "least_direct_gap_eV": 4.64, "density_g_per_cm3": 3.99, "volume_Å3_per_atom": 17.98, "magnetic_order": "none", "dimensions_of_bonding": 3, "is_polar": false, "nearest_neighbours_Å": {"Mg–O": 2.04, "Sr–O": 2.6, "Mg–Cl": 2.72}, "neighbours": {"Sr": "4 O at 2.60 Å, 5 Cl (4 at 3.09 and 1 at 3.24 Å) and 1 Sr at 3.22 Å", "Mg": "4 O at 2.04 Å and 2 Cl at 2.72 Å [MgO₄Cl₂ octahedron]", "O": "2 Mg at 2.04 Å (180° apart) and 4 Sr at 2.60 Å", "Cl": "1 Mg at 2.72 Å and 5 Sr (4 at 3.09 and 1 at 3.24 Å)"}, "shortest_distances_of_other_pairs_Å": {"Sr–Mg": 3.3}, "lowest_mixture_of_other_formulas": [{"formula": "Sr4OCl6", "space_group": "P6_3mc", "share_of_atoms": 0.524, "formation_energy_eV_per_atom": -2.928, "structure_is_from": "the Materials Project"}, {"formula": "MgO", "space_group": "Fm-3m", "share_of_atoms": 0.286, "formation_energy_eV_per_atom": -2.973, "structure_is_from": "the Materials Project"}, {"formula": "SrO", "space_group": "Fm-3m", "share_of_atoms": 0.191, "formation_energy_eV_per_atom": -2.976, "structure_is_from": "the Materials Project"}], "energy_above_that_mixture_meV_per_atom": 32}, "structure": {"cell": {"a": 4.077, "c": 15.145}, "sites": [["Sr", "4e", 0, 0, 0.3936], ["Mg", "2a", 0, 0, 0], ["O", "4c", 0, 0.5, 0], ["Cl", "4e", 0, 0, 0.1794]], "relaxed_in": "r²SCAN", "before_relaxation": {"source": "a calculated one from the Open Quantum Materials Database", "space_group": "I4/mmm", "cell": {"a": 4.073, "c": 15.165}, "sites": [["Sr", "4e", 0, 0, 0.3926], ["Mg", "2a", 0, 0, 0], ["O", "4c", 0, 0.5, 0], ["Cl", "4e", 0, 0, 0.1806]]}}, "notes_on_the_results": {"notes": ["Through its 4 O and 5 Cl, Sr shares faces with 5 Sr and 4 Mg, edges with 4 Sr, and corners with 8 Sr and 1 Mg. Through its 4 O and 2 Cl, Mg shares faces with 8 Sr, and corners with 2 Sr and 4 Mg (Mg–O–Mg 180°).", "No moments survive from a start with parallel spins.", "The band gap is indirect, from the zone-boundary point k = (0.5, 0.5, 0.5) to the zone-boundary point k = (0, 0, 1). The least direct gap lies at the zone-boundary point k = (0, 0, 1). Here k is in the reciprocal axes of the conventional cell."]}, "run_times": {"relaxation_and_ground_state": ["The learned potential PET-MAD, first guess at the structure, which DFT may not use (7 atoms): 16 s on 4 vCPUs (AMD EPYC).", "r²SCAN single point, 2 runs (7 atoms): 8 s (64 k-points, spin-polarised) and 13 s (400 k-points) on 4 vCPUs (Intel Xeon).", "r²SCAN relaxation (7 atoms, 64 k-points, 4 steps): 6 s on 4 vCPUs (Intel Xeon).", "r²SCAN single point with band energies, 2 runs (7 atoms, 64 k-points): 8 s (bands at 6 k-points) and 11 s (bands at 54 k-points) on 4 vCPUs (Intel Xeon).", "Together these used 4.1 vCPU-minutes."]}}